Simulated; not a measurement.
{"subject": "a clean grain boundary", "material": "Nb (bcc)", "boundary": "Σ39 (752)[-111] symmetric tilt boundary", "method": "Plane-wave PAW DFT in our DFT code, at 0 K, without vibrations or spin–orbit coupling. The cell is a periodic bicrystal of 76 atoms, with two equivalent boundaries about 14 Å apart. r²SCAN relaxed its atoms (to 0.01 eV/Å, from a shaken start in place of the program's test for saddles) and its third vector, with the other two held at r²SCAN's bulk lattice. The boundary's energy is the bicrystal's excess over the perfect crystal, on the same k-points in the plane. The work of separation is the energy to part one boundary into two faces in the same repeat, so it has no plastic work and no larger reconstruction. The faces are as the cut leaves them, and may keep part of the boundary. r²SCAN relaxed the faces on a coarser mesh, and their energy is on the bicrystal's. The values in PBEsol and RPBE are single points on r²SCAN's structures, scaled evenly to each method's own bulk volume. The bicrystal's mesh has 72 k-points, a Gaussian smearing of 0.15 eV is extrapolated to none, and the smooth cutoff's middle is 450 eV in r²SCAN, 450 eV in PBEsol and 450 eV in RPBE. The search for lower electronic states was on for these energies.", "search": "Potentials only proposed the structures. 1,503 trials, many with annealing, varied the grains' slide and the boundary's number of atoms, in repeats of up to 2 coincidence cells. Most ran on the learned potential NEP89, and the learned potential PET-MAD ranked the best. The first two searches, which were independent, ended on the same energy. r²SCAN relaxed 4 candidates, and this is the lowest that ended soundly, or the simplest within 0.003 J/m² plus 0.7% of it. The cut is the weakest that the potential found among 58 flat and wavy ones, with the two weakest compared in r²SCAN.", "lab_check": "This sort missed its lab check, of clean boundaries in metals. The median of three of our higher-energy boundaries stood for a polycrystal. The energies were measured hot, and ours are at 0 K. Works of separation are unchecked.", "our_tests": "These are of samples from all our crystals. Of 62 boundaries searched again, about three times as long and from other seeds, 4 fell by 3 to 5% in energy and no other by over 1%. In 30, grains 1.7 times as thick changed the energy by 1.3% on average (at most 6.5%), and the excess volume by 0.03 Å (10% of its mean). Relaxing 13 again, with no symmetry and the program's own tolerances and test for saddles, left 12 within 0.5%, while one grain of the other transformed. On six, VASP's r²SCAN was within 3% of our DFT code's in the work of separation, and in the energy within 4%, or 0.003 J/m² for a twin of 0.02.", "geometry": {"relation": "The upper grain is the lower one turned by 180° about the boundary's normal.", "disorientation_deg": 32.2, "lower_grain's_directions": {"x": "[-111]", "y": "[1-34]"}, "r²SCAN_lattice_constants_A": [3.303, 3.303, 3.303], "in_series": ["symmetric tilt about [-111], at 32.2° (the tilt angle, which is 0° on (110))"]}, "boundary_energy_J_m2": {"r²SCAN": 1.095, "PBEsol": 1.169, "RPBE": 1.062}, "work_of_separation_J_m2": {"r²SCAN": 3.72, "PBEsol": 3.89, "RPBE": 3.18}, "agreement": "The methods agree on the sign of the boundary's energy, and span 10% of r²SCAN's value. The methods agree on the sign of the work of separation, and span 19% of r²SCAN's value.", "r²SCAN_plain_faces": {"about": "r²SCAN relaxed the perfect crystal's slab, 14 Å thick or more and in its smallest repeat, at the flat cut on this plane that the potential found weakest. Where the grains' planes differ, it's the mean of their two slabs. The work to those faces is the work of that cleaving less the boundary's energy.", "work_of_cleaving_the_perfect_crystal_J_m2": 4.82, "work_of_separation_to_those_faces_J_m2": 3.73}, "r²SCAN_form": {"about": "A bond joins atoms within 3.99 Å. An atom is disturbed if its nearest shells, of twelve or more atoms, lie, as a root mean square, over a tenth of the shortest bond from their places in either grain. A hole's radius is the distance from its middle to the nearest nucleus. Counts are for one boundary.", "excess_volume_A3_per_A2": 0.11, "repeat_in_coincidence_cells": 1, "repeat's_area_A2": 48.2, "the_boundary's_plane_is": "no mirror or glide plane", "disturbed_atoms_per_nm2": 22.8, "net_bonds_missing_per_nm2": 0.0, "bonds_cut_in_separation_per_nm2": 58.1, "shortest_distances_A": {"bicrystal": {"Nb–Nb": 2.52}, "bulk": {"Nb–Nb": 2.86}}, "roomiest_hole's_radius_A": {"bicrystal": 2.06, "bulk": 1.85}}, "r²SCAN_sites": {"about": "The 12 most disturbed of the boundary's unlike sites, and then the bulk's.", "columns": ["element", "height_over_the_boundary_A", "in_each_repeat", "bonds", "shortest_bond_A", "mean_bond_A", "voronoi_volume_A3", "bader_charge_e"], "rows": [["Nb", -0.52, 1, 12, 2.55, 2.92, 16.7, -0.22], ["Nb", -0.55, 1, 12, 2.55, 2.94, 17.1, -0.25], ["Nb", 0.79, 1, 12, 2.52, 2.93, 17.0, -0.23], ["Nb", -0.63, 1, 16, 2.74, 3.26, 20.6, 0.15], ["Nb", 0.88, 1, 16, 2.75, 3.24, 20.1, 0.15], ["Nb", 0.86, 1, 14, 2.61, 3.08, 18.2, -0.02], ["Nb", -0.57, 1, 16, 2.74, 3.22, 19.9, 0.15], ["Nb", -2.0, 1, 14, 2.65, 3.09, 18.1, -0.02], ["Nb", -1.57, 1, 14, 2.52, 3.1, 18.3, -0.04], ["Nb", 1.82, 1, 14, 2.55, 3.1, 18.3, -0.03], ["Nb", 1.82, 1, 14, 2.55, 3.07, 18.1, -0.02], ["Nb", -2.24, 1, 14, 2.65, 3.09, 18.4, 0.02], ["Nb", "bulk", null, 14, 2.86, 3.05, 18.0, 0.0]]}, "r²SCAN_other_forms": [{"repeat_in_coincidence_cells": 1, "boundary_energy_J_m2": 1.097, "excess_volume_A3_per_A2": 0.09}, {"repeat_in_coincidence_cells": 1, "boundary_energy_J_m2": 1.123, "excess_volume_A3_per_A2": 0.1}], "r²SCAN_structure": {"about": "The relaxed bicrystal, in Cartesian Å. One boundary lies at z = 14.32, and the other at about 0.", "cell": [[2.861, 0.0, 0.0], [0.0, 16.844, 0.0], [0.0, 0.0, 28.648]], "atoms": ["Nb 2.46 7.88 0.79", "Nb 0.72 0.81 0.86", "Nb 1.52 10.47 0.88", "Nb 0.89 13.18 1.82", "Nb 2.76 3.57 1.82", "Nb 2.72 15.77 2.45", "Nb 1.68 6.11 2.55", "Nb 0.70 8.71 3.22", "Nb 1.73 1.46 3.48", "Nb 2.65 11.25 3.72", "Nb 0.76 4.12 4.33", "Nb 1.77 13.82 4.35", "Nb 2.62 6.76 5.12", "Nb 0.81 16.39 5.19", "Nb 1.68 9.39 5.76", "Nb 2.67 2.12 6.11", "Nb 0.79 11.95 6.36", "Nb 1.71 4.75 6.91", "Nb 2.74 14.51 7.02", "Nb 0.70 7.39 7.66", "Nb 1.74 0.21 7.89", "Nb 2.67 10.00 8.34", "Nb 0.77 2.78 8.73", "Nb 1.78 12.57 8.96", "Nb 2.63 5.39 9.47", "Nb 0.84 15.23 9.70", "Nb 1.65 8.02 10.26", "Nb 2.71 0.91 10.65", "Nb 0.78 10.61 10.94", "Nb 1.70 3.43 11.31", "Nb 2.74 13.20 11.43", "Nb 0.70 6.00 12.08", "Nb 1.79 15.92 12.33", "Nb 2.48 8.56 12.75", "Nb 0.88 1.55 13.69", "Nb 1.86 11.26 13.75", "Nb 2.79 4.12 13.78", "Nb 0.94 13.84 13.80", "Nb 0.40 8.97 15.12", "Nb 2.14 16.03 15.19", "Nb 1.34 6.38 15.21", "Nb 1.97 3.66 16.14", "Nb 0.10 13.27 16.15", "Nb 0.14 1.08 16.77", "Nb 1.18 10.73 16.88", "Nb 2.16 8.14 17.54", "Nb 1.13 15.38 17.80", "Nb 0.22 5.60 18.04", "Nb 2.10 12.72 18.65", "Nb 1.09 3.03 18.67", "Nb 0.24 10.08 19.45", "Nb 2.05 0.45 19.52", "Nb 1.18 7.45 20.08", "Nb 0.19 14.73 20.43", "Nb 2.08 4.90 20.69", "Nb 1.15 12.09 21.24", "Nb 0.12 2.34 21.34", "Nb 2.16 9.45 21.99", "Nb 1.12 16.63 22.21", "Nb 0.20 6.84 22.66", "Nb 2.10 14.07 23.06", "Nb 1.09 4.27 23.28", "Nb 0.23 11.45 23.80", "Nb 2.02 1.62 24.02", "Nb 1.22 8.83 24.58", "Nb 0.15 15.93 24.97", "Nb 2.08 6.24 25.26", "Nb 1.16 13.41 25.64", "Nb 0.13 3.65 25.75", "Nb 2.16 10.85 26.40", "Nb 1.07 0.92 26.65", "Nb 0.38 8.28 27.08", "Nb 1.98 15.29 28.01", "Nb 1.00 5.59 28.07", "Nb 0.07 12.72 28.10", "Nb 1.92 3.01 28.13"]}, "notes_on_the_results": {"doubts": ["In r²SCAN the cleaved cell is spin-polarised."]}, "run_times": ["search for the boundary's low forms, on the learned potential NEP89 (in LAMMPS) and the learned potential PET-MAD, 2 runs: 261 to 304 s each on 16 vCPUs (Intel Xeon).", "r²SCAN relaxation of the bulk, in our DFT code (1 atoms): 16 s on 16 vCPUs (AMD EPYC).", "r²SCAN relaxation of one form of the boundary, with single points of it and of the perfect crystal, in our DFT code, 4 runs (74 to 76 atoms): 22 to 29 s each on one H100.", "r²SCAN single points of the bicrystal and the perfect crystal, in our DFT code (76 atoms): 38 s on one H100.", "search for the weakest cut, on the learned potential PET-MAD (76 atoms): 47 s on 16 vCPUs (Intel Xeon).", "r²SCAN relaxation and single point of the cleaved cell, in our DFT code, 2 runs (76 atoms): 89 to 105 s each on one H100.", "PBEsol relaxation of the bulk, in our DFT code (1 atoms): 12 s on 16 vCPUs (AMD EPYC).", "PBEsol single points of the bicrystal and the perfect crystal, in our DFT code (76 atoms): 1,105 s on 16 vCPUs (Intel Xeon).", "PBEsol single point of the cleaved cell, in our DFT code (76 atoms): 423 s on 16 vCPUs (AMD EPYC).", "RPBE relaxation of the bulk, in our DFT code (1 atoms): 12 s on 16 vCPUs (AMD EPYC).", "RPBE single points of the bicrystal and the perfect crystal, in our DFT code (76 atoms): 1,130 s on 16 vCPUs (Intel Xeon).", "RPBE single point of the cleaved cell, in our DFT code (76 atoms): 1,383 s on 16 vCPUs (Intel Xeon).", "r²SCAN single points of the bicrystal and the perfect crystal, in our DFT code, 2 runs (74 atoms): 835 to 1,727 s each on 16 vCPUs (Intel Xeon).", "search for the perfect crystal's weakest flat cut, on the learned potential PET-MAD (38 atoms): 24 s on 8 vCPUs (AMD EPYC).", "r²SCAN relaxation and single point of the cleaved cell, in our DFT code (38 atoms): 628 s on 16 vCPUs (AMD EPYC)."]}